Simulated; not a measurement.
{"step": "In–H → bare In + H on a nearby anion", "site": "a dangling bond on In, backed by two P and one O", "place": "0.5 Å into the InP from interface 1, the upper cation-terminated (001) face of InP under Al₂O₃", "stack": "Al₂O₃ on In-terminated InP(001)", "model": "The clean cell has 262 atoms and is 11.8 × 11.8 Å in the plane. It repeats 19 Å of InP and 13 Å of amorphous Al₂O₃, with no vacuum. The cell is a periodic stack of 19 Å of InP(001), at its own r²SCAN lattice in the plane, and 13 Å of amorphous Al₂O₃, of about 3.2 g/cm³. The channel's two faces have 34 In–O and 2 In–H bonds. The film has just enough oxygen to close every shell. The learned potentials NEP89 and PET-MAD melted the film and cooled it over about 140 ps, with restraints that kept the faces' chosen bonds, the layers and a small dipole, and kept it from crystallising. It was chosen from several such quenches for a clean gap and a weak field in the channel, in r²SCAN, as Al₂O₃ on cation-terminated In₀.₅Ga₀.₅As(001), whose elements were then changed. r²SCAN made and undid 12 defects in it, to let it settle, and relaxed its atoms and its period. A real interface has many local structures, and this is only one model. The disorder of so small a cell leaves a built-in field of about 0.5 V/nm in the film, in HSE06, which shifts its levels with depth.", "method": "Plane-wave PAW DFT in our DFT code, with waves that fade out about a cutoff of 510 eV and end at 561, the one k-point (¼, ¼, ¼) and 0.01 eV of Gaussian smearing. A model of springs sketched routes for this step, with its possible partners and the sides from which they meet. A learned potential followed those, and proposed 4 routes. The meta-GGA r²SCAN took a single point at each one's top, and relaxed the ends of the lowest 3, with all atoms free in a fixed lattice. It ran a climbing-image nudged elastic band of five inner images on 1 of them. The screened hybrid HSE06 then relaxed that route's ends and band again. The values in the double range-separated hybrid HISS are single points on HSE06's structures. The values in the GGA RPBE are single points on r²SCAN's structures. The periodic images of each stage's fitted dipole are removed by this study's own model of layered dielectrics. Every functional's start, top and end were solved with a search for lower electronic states. This is one step at one site of one model, and another mechanism can be lower. The energies have no vibrations, tunnelling or temperature.", "known_errors": "Against 10 measured activation energies of H₂'s reaction with dangling bonds and of the H's loss, with zero-point terms, HSE06 was 0.35 eV off on average (16% of their size). That missed our marks, but beat predicting no change between like cases. The others' mean misses were: HISS 0.36 eV (17%), r²SCAN 0.39 eV (18%). At the Si and Ge of a channel, its barriers counted from H₂ in the gas were on average 0.33 eV too low (21%), and its energies to free an H atom 0.48 eV too high (18%). Some of the measured barriers count from H₂ dissolved in the oxide, which could move that first error by 0.1 eV (6%) either way. Those are all in Si, SiGe, SiC or SiO₂, and no other material's, passivant's or step's energy was checked. In 162 cases drawn at random, a wider search from another seed found a top over 0.1 eV lower in r²SCAN for 11, by up to 1.05 eV (65% of its barrier). In 124 cases, VASP's r²SCAN barrier on the same structures differed by 0.01 eV on average (0.9%).", "conventions": "The reaction energy is the end's less the start's. Each is this route's own local minimum, with the reactants or the products side by side, and their lowest form can lie well under it. Atoms keep their numbers in the clean stack, but for added ones and the site's own H, which follow those, and z runs across the layers. Each near atom is given in one periodic image, so a bond may cross the cell's edge. An IAO charge is an atom's charge in our DFT code's intrinsic atomic orbitals.", "bonds_in_HSE06": {"broken": ["In102–H263", "Al130–O182"], "formed": ["O182–H263"]}, "barrier_eV": {"HSE06": 0.98, "HISS": 1.13, "r²SCAN": 0.95, "RPBE": 0.87}, "reverse_barrier_eV": {"HSE06": 0.52, "HISS": 0.6, "r²SCAN": 0.38, "RPBE": 0.37}, "reaction_energy_eV": {"HSE06": 0.47, "HISS": 0.53, "r²SCAN": 0.57, "RPBE": 0.5}, "agreement_of_the_functionals": {"spread_of_the_barrier": "0.26 eV, or 27% of HSE06's barrier", "all_give_the_reaction_energy_one_sign": true}, "paths": {"HSE06": {"distance_along_it_angstrom": [0.0, 0.41, 0.81, 1.21, 1.64, 2.06, 2.51], "uncorrected_energy_eV": [0.0, 0.04, 0.18, 0.53, 0.99, 0.57, 0.5], "lengths_angstrom": {"In102–H263": [1.73, 1.72, 1.71, 1.73, 1.92, 2.26, 2.43], "Al130–O182": [1.99, 1.98, 2.0, 2.17, 2.38, 2.57, 2.75], "O182–H263": [2.83, 2.57, 2.27, 1.89, 1.37, 1.01, 0.99]}}, "r²SCAN": {"distance_along_it_angstrom": [0.0, 0.4, 0.82, 1.21, 1.65, 2.03, 2.45], "uncorrected_energy_eV": [0.0, 0.04, 0.19, 0.52, 0.96, 0.66, 0.6], "lengths_angstrom": {"In102–H263": [1.73, 1.72, 1.72, 1.74, 1.93, 2.24, 2.39], "Al130–O182": [1.99, 1.97, 1.99, 2.11, 2.31, 2.5, 2.69], "O182–H263": [2.82, 2.57, 2.26, 1.89, 1.36, 1.02, 1.0]}}}, "hydrogen's_vibrations_in_r²SCAN": {"moving_atoms_with_all_others_held": ["H263"], "harmonic_modes_per_cm": {"start": [444, 506, 1755], "top": ["915i", 863, 1102], "end": [629, 1082, 3006]}, "zero_point_energy_to_add_eV": {"barrier": {"H": -0.046, "D": -0.032}, "reverse_barrier": {"H": -0.171, "D": -0.121}, "reaction_energy": {"H": 0.125, "D": 0.088}}}, "rates": {"about": "Estimates as (kT/h) exp(−barrier/kT), with any zero-point term above, and with no entropy or tunnelling. They are for atoms that already lie as at that end, so the supply of a reactant isn't in them. A barrier under 0.15 eV has none, nor has a path with no top between its ends, or an end that is held or that lies over a dip. The isotope ratio is from the harmonic partition functions of the modes above. An error of 0.1 eV is a factor of 18 at 125 °C, and of 6 at 400 °C.", "forward at 125 °C": {"log10_per_second": {"HSE06": 1.1, "HISS": -0.8, "r²SCAN": 1.5, "RPBE": 2.5}, "spread_in_decades": 3.3, "rate_over_that_with_D_for_every_moving_H": 1.8}, "forward at 400 °C": {"log10_per_second": {"HSE06": 6.2, "HISS": 5.0, "r²SCAN": 6.4, "RPBE": 7.0}, "spread_in_decades": 2.0, "rate_over_that_with_D_for_every_moving_H": 1.6}, "reverse at 125 °C": {"log10_per_second": {"HSE06": 8.5, "HISS": 7.5, "r²SCAN": 10.3, "RPBE": 10.4}, "spread_in_decades": 2.9, "rate_over_that_with_D_for_every_moving_H": 4.5}, "reverse at 400 °C": {"log10_per_second": {"HSE06": 10.5, "HISS": 9.9, "r²SCAN": 11.6, "RPBE": 11.7}, "spread_in_decades": 1.8, "rate_over_that_with_D_for_every_moving_H": 2.5}}, "electrons_in_HSE06": {"gap of InP, eV": 1.32, "start": {"iao_charges": {"H263": -0.14, "In102": 0.58, "O182": -0.89}}, "top": {"iao_charges": {"H263": 0.14, "In102": 0.34, "O182": -0.82}, "localised orbitals over the valence edge of InP": [{"eV": 0.14, "spin": "both", "filling": 1.0, "largest_shares": {"H263": 0.22, "In102": 0.17, "O182": 0.15, "P93": 0.1}}]}, "end": {"iao_charges": {"H263": 0.35, "In102": 0.19, "O182": -0.77}, "localised orbitals over the valence edge of InP": [{"eV": 0.63, "spin": "both", "filling": 1.0, "largest_shares": {"In102": 0.31, "P93": 0.12, "H263": 0.12, "P94": 0.1}}]}}, "ends_in_HSE06": {"start": [{"atom": "H263", "bonds_angstrom": {"In102": 1.726}}, {"atom": "In102", "bonds_angstrom": {"H263": 1.726, "O108": 2.146, "P94": 2.555, "P93": 2.619}, "bond_angles_degrees": [101.6, 103.7, 107.4, 111.8, 115.6, 117.1]}, {"atom": "O182", "bonds_angstrom": {"Al147": 1.79, "Al241": 1.884, "Al130": 1.987}, "bond_angles_degrees": [94.1, 118.9, 143.6]}], "end": [{"atom": "H263", "bonds_angstrom": {"O182": 0.985}}, {"atom": "In102", "bonds_angstrom": {"O108": 2.396, "P94": 2.699, "P93": 2.755}, "bond_angles_degrees": [93.1, 96.8, 109.1]}, {"atom": "O182", "bonds_angstrom": {"H263": 0.985, "Al147": 1.811, "Al241": 1.994}, "bond_angles_degrees": [100.8, 104.1, 127.1]}]}, "near_atoms_in_HSE06_angstrom": {"start": {"H263": [0.74, 0.59, -0.97], "O182": [-0.34, -0.4, 1.44], "In102": [-0.03, -0.47, -2.1], "Al241": [-0.92, -2.04, 0.7], "Al147": [1.38, -0.21, 1.88], "O108": [-1.09, -2.05, -1.11], "O231": [2.54, -0.99, 0.75], "O167": [-2.63, -1.28, 0.87], "Al130": [-2.19, 0.21, 1.87], "O256": [0.65, -3.01, 1.08], "O155": [2.03, 1.43, 2.15], "O229": [-1.97, 1.98, 2.29], "O111": [3.63, 1.14, -0.35], "Al188": [2.5, -2.66, 1.54], "O203": [2.09, -1.16, 3.2], "P93": [-1.42, 1.14, -3.63], "O149": [-1.57, -3.31, 1.89], "O139": [-2.38, -0.79, 3.32], "P94": [1.55, -1.79, -3.62], "O131": [0.03, 1.74, 4.2], "O164": [-0.06, -2.35, 3.91], "Al138": [-2.93, -2.39, 2.56], "Al233": [0.07, -3.75, 2.75]}, "top, those over 0.1 Å from the start": {"H263": [0.0, 0.0, 0.0], "O182": [-0.22, -0.4, 1.29], "In102": [-0.02, -0.38, -1.88], "O108": [-1.15, -2.19, -1.11], "Al130": [-2.41, 0.27, 1.9], "P94": [1.51, -1.7, -3.57]}, "end, those over 0.1 Å from the start": {"H263": [-0.15, 0.14, 0.55], "O182": [-0.11, -0.43, 1.35], "In102": [0.09, -0.25, -1.83], "Al147": [1.58, -0.23, 1.96], "O108": [-1.17, -2.14, -1.08], "O231": [2.62, -1.04, 0.8], "O167": [-2.62, -1.14, 0.94], "Al130": [-2.67, 0.32, 2.04], "Al188": [2.54, -2.75, 1.48], "O203": [2.14, -1.15, 3.29]}}, "run_times": ["r²SCAN relaxation in our DFT code (262 atoms): 101 s on 16 vCPUs (AMD EPYC).", "r²SCAN single point with a search for lower states in our DFT code, 4 runs (262 atoms): 168 to 369 s each on 16 vCPUs (AMD EPYC, AMD EPYC 9755, Intel Xeon 6975P-C).", "sketches of the reaction's routes from a model of springs: 6 s on 2 vCPUs (AMD EPYC).", "searches for saddles and their ends with a learned potential, and not DFT (262 atoms): 31 s on one shared H100.", "r²SCAN single point in our DFT code, 4 runs (262 atoms): 61 to 101 s each on 16 vCPUs (AMD EPYC, Intel Xeon, Intel Xeon 6975P-C).", "r²SCAN relaxation of a reaction's end in our DFT code, 6 runs (262 atoms): 100 to 386 s each on 16 vCPUs (AMD EPYC, AMD EPYC 9755, Intel Xeon, Intel Xeon 6975P-C).", "r²SCAN elastic band in our DFT code (262 atoms): 1,216 s on 32 vCPUs (Intel Xeon).", "HSE06 relaxation in our DFT code (262 atoms): 233 s on 32 vCPUs (AMD EPYC).", "HSE06 single point with a search for lower states in our DFT code (262 atoms): 54 s on one H200.", "HSE06 relaxation of a reaction's end in our DFT code, 2 runs (262 atoms): 193 to 280 s each on 32 vCPUs (Intel Xeon).", "HSE06 elastic band in our DFT code (262 atoms): 2,118 s on 32 vCPUs (AMD EPYC).", "HSE06 single point with a search for lower states in our DFT code, 3 runs (262 atoms): 772 to 2,717 s each on 32 vCPUs (AMD EPYC, Intel Xeon).", "HISS single point with a search for lower states in our DFT code, 3 runs (262 atoms): 941 to 2,315 s each on 32 vCPUs (AMD EPYC, Intel Xeon).", "HISS single point with a search for lower states in our DFT code (262 atoms): 61 s on one H200.", "RPBE single point with a search for lower states in our DFT code, 4 runs (262 atoms): 147 to 243 s each on 16 vCPUs (AMD EPYC, AMD EPYC 9755, Intel Xeon 6975P-C).", "r²SCAN displacements of hydrogen in our DFT code, 3 runs (262 atoms): 260 to 839 s each on 16 vCPUs (AMD EPYC, Intel Xeon)."]}